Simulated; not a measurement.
{"formula": "Zr8In", "space_group": "I4/mmm", "property": "Bader charges", "method": {"name": "r²SCAN, with Bader's analysis of the density", "program": "our DFT code", "known_error": "In our tests on over 100 crystals, our DFT code's and VASP's mean charges of an element differed by 0.01 e in the median, and by about 0.3 e at most, in perchlorates, where our DFT code's match a calculation with all the electrons."}, "notes": ["Sites are numbered by element in the order of the structure's list, and are given only where an element's atoms differ by 0.05 e or more.", "A Bader charge is not an oxidation state: in a salt it's usually smaller, and in an alloy it also counts how the atoms share the space.", "Our own script averages the atoms' charges, and gives any maximum of the density on a bond between two like atoms of a non-metal or metalloid to those atoms.", "Electrons between the atoms, as in an electride, count as an atom's unless the density has a maximum there."], "values": {"mean_charges_e": {"Zr": 0.2, "In": -1.48}, "charges_of_unlike_sites_e": {"Zr1": 0.13, "Zr2": 0.26}, "mean_basin_volumes_Å3": {"Zr": 22.2, "In": 29.1}, "electrons_outside_the_atoms_per_formula_unit": 0.09}, "structure": {"cell": {"a": 9.755, "c": 4.351}, "sites": [["Zr", "8h", 0.3339, 0.3339, 0], ["Zr", "8i", 0.3334, 0, 0], ["In", "2a", 0, 0, 0]], "relaxed_in": "r²SCAN", "starting_structure": "a calculated one from the Alexandria database"}, "ground_state": {"method": "r²SCAN", "program": "our DFT code", "energy_above_hull_meV_per_atom": 37, "magnetic_order": "none"}, "notes_on_the_results": {"notes": ["The density has maxima away from the nuclei, whose 0.09 electrons per formula unit belong to no atom."]}, "run_times": {"this_property": ["Our DFT code, r²SCAN single point with Bader charges (9 atoms, 648 k-points): 47 s on 4 vCPUs (AMD EPYC)."]}}